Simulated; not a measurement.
{"formula": "Au4Ga2Sn", "space_group": "R-3m", "property": "Bader charges", "method": {"name": "r²SCAN, with Bader's analysis of the density", "program": "our DFT code", "known_error": "In our tests on over 100 crystals, our DFT code's and VASP's mean charges of an element differed by 0.01 e in the median, and by about 0.3 e at most, in perchlorates, where our DFT code's match a calculation with all the electrons."}, "notes": ["Sites are numbered by element in the order of the structure's list, and are given only where an element's atoms differ by 0.05 e or more.", "A Bader charge is not an oxidation state: in a salt it's usually smaller, and in an alloy it also counts how the atoms share the space.", "Our own script averages the atoms' charges, and gives any maximum of the density on a bond between two like atoms of a non-metal or metalloid to those atoms.", "Electrons between the atoms, as in an electride, count as an atom's unless the density has a maximum there.", "The values leave out spin–orbit coupling."], "structure": {"cell": {"a": 4.241, "c": 27.56}, "sites": [["Au", "6c", 0, 0, 0.1061], ["Au", "6c", 0, 0, 0.3861], ["Ga", "6c", 0, 0, 0.201], ["Sn", "3a", 0, 0, 0]], "relaxed_in": "r²SCAN", "starting_structure": "a calculated one from the Alexandria database"}, "values": {"mean_charges_e": {"Au": -0.57, "Ga": 0.73, "Sn": 0.82}, "charges_of_unlike_sites_e": {"Au1": -0.71, "Au2": -0.43}, "mean_basin_volumes_Å3": {"Au": 23.4, "Ga": 15.2, "Sn": 19.1}}, "ground_state": {"method": "r²SCAN", "program": "our DFT code", "energy_above_hull_meV_per_atom": 62, "magnetic_order": "none"}, "run_times": {"this_property": ["Our DFT code, r²SCAN single point with Bader charges (7 atoms, 722 k-points): 14 s on 4 vCPUs (AMD EPYC)."]}}